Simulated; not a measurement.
{"formula": "BaZnSn2S6", "space_group": "C2/c", "property": "refractive index and optical absorption", "method": {"name": "r²SCAN+rVV10 by independent particles, moved to HSE06's gap, without excitons, local fields, phonons or spin–orbit coupling", "program": "dft", "known_error": "In our tests on 54 crystals with direct gaps over 1.2 eV, it missed the refractive index measured below the gap by 3% on average, while Abbe numbers were about a quarter too high, and absorption near the edge was often only half the measured."}, "notes": ["The onsets share the error of HSE06's gap. In our tests on 150 semiconductors to which it gave 1 to 4 eV, HSE06 missed the measured gap by 0.3 eV on average, and was up to about 1 eV too narrow in ionic ones.", "The remaining notes are on the crystal's structure and ground state.", "The gap in r²SCAN+rVV10 is typically 20 to 30% too narrow, by our tests."], "structure": {"cell": {"a": 14.096, "b": 11.77, "c": 6.894, "beta": 116.11}, "sites": [["Ba", "4e", 0, 0.1933, 0.25], ["Zn", "4e", 0, 0.6435, 0.25], ["Sn", "8f", 0.233, 0.1022, 0.8917], ["S", "8f", 0.0981, 0.419, 0.1022], ["S", "8f", 0.1276, 0.0221, 0.0548], ["S", "8f", 0.1532, 0.2798, 0.7186]], "relaxed_in": "r²SCAN+rVV10", "starting_structure": "a calculated one from the Alexandria database"}, "values": {"refractive_index_at_long_wavelengths": 2.44, "electronic_permittivity": 5.93, "refractive_index_at_589_nm": 2.63, "refractive_index_at_589_nm_by_polarisation": {"at 14° from c": 2.55, "along b": 2.58, "at 12° from a": 2.75}, "birefringence_at_long_wavelengths": 0.158, "birefringence_at_589_nm": 0.205, "abbe_number": null, "onset_of_direct_absorption_at_1_per_μm_eV": 2.54, "onset_above_band_gap_eV": 0.25, "onset_of_direct_absorption_at_10_per_μm_eV": 3.0, "direct_absorption_at_589_nm_per_μm": 0, "efficiency_of_an_ideal_solar_cell_0.5_μm_thick_by_direct_absorption_percent": 12.2}, "ground_state": {"method": "r²SCAN+rVV10", "program": "dft", "energy_above_hull_meV_per_atom": 91, "magnetic_order": "none"}, "notes_on_the_results": {"notes": ["Every transition is moved up by 0.58 eV, which makes the least direct gap 2.29 eV, as in HSE06. That is also its band gap.", "The transition across r²SCAN+rVV10's least direct gap, at Γ, is allowed: its Kane energy 2|p|²/m is 1.07 eV, as a mean over polarisations.", "Some polarisation reaches 1 per μm at 2.31 eV, and at 2.81 eV all of them do, a spread of 0.49 eV. The first polarisation lies along b and the last at 13° from c, 90° apart.", "Up to 9 eV, the mean ε₂, smoothed by 0.1 eV, has a peak of 10 at 6.0 eV.", "The mean index rises by 0.2002 from 656 to 486 nm, for an Abbe number of 8.1, which doesn't count, since the crystal absorbs at or near those wavelengths.", "Sunlight (AM1.5G) offers 9.1 mA/cm² above the band gap of 2.29 eV, of which a film 500 nm thick on a mirror, with no reflection at its front, absorbs 6.7. With only the radiative loss of a perfect absorber with that gap, a film's efficiency would be 12.2%."]}, "run_times": {"this_property": ["HSE06 single point with band energies (20 atoms, 24 k-points, bands at 5 k-points): 29 s on 32 vCPUs (AMD EPYC).", "r²SCAN+rVV10 single point with independent-particle optics (20 atoms, 32 k-points, 16-point k-mesh for the optics, 189 bands, k·p interpolation between the k-points): 2.0 min on 4 vCPUs (AMD EPYC).", "r²SCAN+rVV10 single point with independent-particle optics (20 atoms, 32 k-points, 1 k-point for the optics, 46 empty bands): 27 s on 16 vCPUs (AMD EPYC).", "Together these used 31 vCPU-minutes."]}}